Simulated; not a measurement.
{"material": "amorphous SiO₂/largely crystalline HfO₂ with an oxide layer of 75% Pr and 25% Sr", "family": "dipole layers between amorphous silica and largely crystalline hafnia", "design": {"dopant": "Sr", "codopant": "Pr", "share": 75}, "added_cations_1e14_per_cm2": {"Pr": 5.44, "Sr": 1.81}, "method": "Learned potentials made this structure. NEP89 quenched the two films, and PET-MAD relaxed them, and then, with every mass set to 25 u, melted the middle of the stack at 5000 K, held it at 3200 K for 4.5 ps, cooled it to 1400 K in 9 ps and then to 100 K, and relaxed it. r²SCAN in our DFT code at 500 eV (PAW, Γ point, dipole correction) then relaxed it for up to 12 steps, towards 0.12 eV/Å. Atoms tagged 0 stayed where the potentials put them, and those tagged 2 moved as one body. The undoped stacks' and crystalline oxides' values were calculated beforehand in our DFT code, with the same PAW files. A threshold shift is the vacuum step of a blank, which is the same stack with a layer of HfO₂, less this stack's. The learned potential is poor for open 4f shells, so it melted La in place of Pr, and only the DFT relaxation tells the two apart. There Pr is trivalent, with its 4f electrons held in the core, so their levels are left out of the gap.", "check_against_measurements": "This method missed its check: for six elements, differences between mean shifts were 0.32 V off, where 0.25 was allowed and predicting no change gives 0.44. That supports a large change's direction, and not its size. The other quantities are unchecked. No measured shift was compared for Pr. Measured with Sr alone, in other stacks: the most negative of five caps of unknown dose (Kirsch et al., Applied Physics Letters, 2008), whose shifts were 0.25 to 0.6 V in size (Sivasubramani et al., VLSI Symposium 2007).", "limits": "There is no silicon channel, gate metal or fixed charge, and the layer was put at the interface by hand. The potentials have no explicit long-range electrostatics. PET-MAD's energies favour large dipoles more than r²SCAN's do, so it probably exaggerates differences between layers. The slab's free faces can set its gap. The melt's height is fixed by an assumed volume for each oxide, which the added thickness mostly repeats.", "note": "This is one small glass. Its step scatters from glass to glass by 0.6 to 1.2 V, depending on the layer, so only the mean of many is a prediction. A state's shares are as our DFT code divides it among the atoms, and another division would give other shares.", "caution": "Some of these results are doubtful; see the notes after them.", "zero_of_the_shifts": "The blank only adds HfO₂ to HfO₂, which should shift nothing, yet its vacuum step lies 0.26 ± 0.05 V from that of the stack with no layer, for an unknown cause. So the zero of these shifts is unsure by about that much, and those from the blank were mostly more negative than the measured ones.", "threshold_shift_of_all_cells_V": {"mean": -0.801, "standard_error": 0.067, "cells": 128, "mean_from_the_stack_with_no_layer": -0.536}, "r2SCAN": {"vacuum_step_hafnia_less_silica_eV": -1.147, "slab_gap_eV": 3.181, "highest_filled_state_shares": {"Si": 0.02, "O": 0.94, "Hf": 0.0, "Pr": 0.01, "Sr": 0.02}, "lowest_empty_state_shares": {"Si": 0.01, "O": 0.48, "Hf": 0.42, "Pr": 0.08, "Sr": 0.01}, "threshold_shift_V": -0.379, "largest_force_left_eV_per_angstrom": 0.464, "dopants": {"Pr": {"effective_coordination_number": 5.46, "oxygen_bond_angstrom": 2.409, "share_of_its_oxygens_on_Si": 0.52, "share_of_its_oxygens_on_Hf": 0.56}, "Sr": {"effective_coordination_number": 5.06, "oxygen_bond_angstrom": 2.464, "share_of_its_oxygens_on_Si": 0.42, "share_of_its_oxygens_on_Hf": 0.58}}, "Si_O_Si_bridges": 40, "oxygens_on_one_Si": 16, "O_O_bonds": 0}, "structure_from_the_learned_potentials": {"cell_angstrom": [10.5, 10.5, 30.0], "elements": "Si Si O O Si O Si O Si Si O O O O O O Si O O Si O O Si O O O O O Si O O O O Si O O Si Si O O Si O Si Si O O Si Si O O O O O O Si O O O O O O O Si O O Si O Si Si O O Si O O O Hf Hf O Hf Hf O Hf Hf O O O O O O Hf O O O O O O O O O Hf Hf O O O Hf Hf O O O Hf O O O O Hf O Hf O O Hf Hf O Hf Hf Hf Hf O O O O O Hf O Hf O O O O O Hf O O O Hf O O O O O Pr Pr Pr O O O Pr O Pr Pr O Sr O Sr", "tags": "1010111100011110001000011011000000011001111000111010100111000110000100011122122211121221221112212221211211121222212111221211212111222211212111221111111111111111111", "positions_angstrom": [[8.45, 4.226, 15.722], [3.743, 7.962, 6.482], [8.546, 9.514, 16.646], [6.683, 7.696, 8.377], [5.951, 7.036, 12.334], [1.276, 7.755, 9.868], [3.445, 0.575, 12.25], [2.697, 5.595, 9.504], [7.82, 4.75, 7.535], [2.595, 2.684, 7.811], [5.491, 1.182, 6.648], [2.427, 1.655, 12.911], [4.379, 6.601, 12.439], [9.436, 2.969, 15.756], [6.146, 10.247, 10.941], [7.615, 5.301, 9.053], [2.109, 6.927, 8.791], [10.08, 1.79, 8.648], [6.369, 6.84, 10.807], [6.416, 6.373, 9.261], [4.412, 10.348, 8.61], [3.906, 3.559, 8.13], [4.159, 0.345, 7.074], [9.956, 9.544, 10.618], [5.942, 8.557, 12.918], [9.396, 4.462, 7.371], [5.455, 5.645, 15.734], [4.037, 1.158, 10.834], [6.806, 7.455, 6.765], [1.114, 6.364, 7.659], [6.284, 1.548, 9.145], [2.072, 2.208, 9.247], [2.573, 7.153, 5.63], [4.028, 4.717, 9.251], [5.128, 5.672, 8.598], [0.178, 4.09, 9.97], [10.133, 8.146, 9.944], [6.64, 1.864, 7.579], [7.368, 5.939, 6.509], [1.402, 7.96, 15.029], [1.562, 0.44, 17.426], [6.736, 6.099, 13.4], [0.797, 1.89, 12.758], [9.496, 8.738, 6.837], [3.752, 9.564, 6.182], [1.523, 3.654, 7.138], [5.992, 4.97, 14.375], [0.564, 2.579, 9.716], [4.438, 4.361, 10.808], [0.493, 5.216, 5.442], [7.47, 0.24, 13.218], [6.892, 3.44, 7.302], [7.913, 4.49, 17.256], [9.544, 8.254, 8.398], [1.056, 6.641, 6.067], [9.532, 6.917, 10.806], [2.874, 9.601, 12.314], [0.399, 1.857, 11.161], [3.296, 7.754, 8.046], [2.926, 1.389, 6.921], [8.011, 1.134, 7.182], [0.734, 0.727, 18.833], [3.924, 4.985, 12.26], [10.473, 7.84, 5.885], [5.292, 7.533, 6.149], [9.605, 1.288, 7.154], [10.063, 10.273, 6.772], [5.179, 0.553, 9.864], [0.107, 3.94, 6.434], [7.954, 8.522, 6.295], [10.096, 2.412, 6.045], [6.137, 10.161, 12.614], [9.061, 6.258, 19.517], [5.421, 0.302, 18.485], [1.812, 4.005, 22.741], [8.532, 0.504, 24.123], [4.689, 3.773, 20.352], [4.53, 7.51, 22.548], [3.285, 0.506, 24.133], [5.946, 2.256, 23.022], [3.689, 7.401, 16.529], [7.396, 2.992, 18.5], [9.905, 0.389, 20.368], [9.782, 4.008, 22.537], [0.401, 2.323, 20.862], [9.781, 0.507, 22.541], [4.581, 2.26, 24.499], [5.481, 3.539, 18.418], [4.531, 0.51, 22.545], [0.698, 5.756, 23.023], [3.122, 4.319, 19.161], [6.528, 8.431, 17.985], [0.282, 3.787, 18.685], [9.78, 7.507, 22.538], [1.811, 7.508, 22.743], [8.38, 1.295, 19.329], [9.829, 2.259, 24.497], [7.389, 9.257, 24.547], [7.388, 5.752, 24.552], [1.826, 2.644, 19.32], [5.946, 9.256, 23.025], [7.132, 3.861, 14.77], [1.996, 7.204, 19.308], [2.138, 2.256, 24.558], [1.63, 7.518, 16.883], [7.544, 10.229, 18.184], [2.674, 1.658, 17.678], [2.139, 9.257, 24.557], [0.584, 9.293, 20.914], [3.283, 7.506, 24.134], [7.06, 0.506, 22.731], [4.531, 4.014, 22.547], [1.811, 0.506, 22.744], [0.614, 5.814, 20.967], [0.698, 2.256, 23.026], [5.873, 2.158, 20.838], [0.09, 7.558, 19.918], [5.275, 5.705, 20.909], [9.83, 9.252, 24.497], [8.535, 7.503, 24.124], [9.806, 4.405, 20.307], [7.388, 2.254, 24.546], [4.774, 0.401, 20.439], [4.535, 8.848, 17.742], [0.697, 9.256, 23.026], [3.961, 5.288, 17.188], [7.061, 4.006, 22.732], [10.407, 7.736, 17.859], [3.784, 9.14, 19.767], [4.634, 6.814, 18.722], [7.058, 7.504, 22.739], [3.283, 4.006, 24.134], [9.83, 5.754, 24.494], [8.534, 4.004, 24.122], [7.922, 3.952, 20.1], [8.834, 9.258, 19.594], [4.58, 5.757, 24.509], [4.597, 9.892, 15.999], [2.138, 5.757, 24.554], [3.664, 7.234, 20.36], [4.849, 4.27, 13.428], [6.038, 9.436, 20.972], [4.582, 9.259, 24.503], [5.944, 5.754, 23.03], [2.375, 5.042, 12.499], [9.184, 5.606, 15.327], [1.978, 5.512, 16.773], [7.227, 1.484, 16.978], [0.497, 3.328, 13.435], [8.442, 7.093, 16.991], [0.218, 5.357, 11.814], [9.009, 0.723, 15.143], [0.773, 0.922, 16.122], [10.329, 0.759, 13.315], [4.832, 0.471, 13.208], [3.422, 8.494, 14.236], [3.372, 2.043, 20.471], [1.262, 3.499, 15.711], [4.883, 1.661, 16.41], [2.275, 9.49, 17.428], [7.059, 7.361, 20.208], [3.65, 3.614, 16.125], [8.712, 0.714, 11.116]]}, "structure_after_r2SCAN": {"cell_angstrom": [10.5, 10.5, 30.0], "elements": "Si Si O O Si O Si O Si Si O O O O O O Si O O Si O O Si O O O O O Si O O O O Si O O Si Si O O Si O Si Si O O Si Si O O O O O O Si O O O O O O O Si O O Si O Si Si O O Si O O O Hf Hf O Hf Hf O Hf Hf O O O O O O Hf O O O O O O O O O Hf Hf O O O Hf Hf O O O Hf O O O O Hf O Hf O O Hf Hf O Hf Hf Hf Hf O O O O O Hf O Hf O O O O O Hf O O O Hf O O O O O Pr Pr Pr O O O Pr O Pr Pr O Sr O Sr", "tags": "1010111100011110001000011011000000011001111000111010100111000110000100011122122211121221221112212221211211121222212111221211212111222211212111221111111111111111111", "positions_angstrom": [[8.311, 3.296, 15.09], [3.743, 7.962, 6.482], [8.217, 8.389, 16.06], [6.683, 7.696, 8.377], [5.974, 6.83, 12.347], [1.282, 7.877, 9.772], [3.508, 0.316, 12.18], [2.708, 5.608, 9.504], [7.82, 4.75, 7.535], [2.595, 2.684, 7.811], [5.491, 1.182, 6.648], [2.402, 1.203, 12.957], [4.391, 6.427, 12.323], [9.148, 1.955, 15.139], [6.045, 10.025, 10.812], [7.615, 5.301, 9.053], [2.109, 6.927, 8.791], [10.08, 1.79, 8.648], [6.435, 6.716, 10.832], [6.416, 6.373, 9.261], [4.412, 10.348, 8.61], [3.906, 3.559, 8.13], [4.159, 0.345, 7.074], [9.592, 9.117, 10.849], [6.066, 8.338, 12.907], [9.396, 4.462, 7.371], [5.466, 4.747, 15.643], [4.083, 1.14, 10.871], [6.806, 7.455, 6.765], [1.114, 6.364, 7.659], [6.284, 1.548, 9.145], [2.072, 2.208, 9.247], [2.573, 7.153, 5.63], [4.028, 4.717, 9.251], [5.128, 5.672, 8.598], [0.062, 3.757, 10.432], [10.109, 7.919, 9.962], [6.64, 1.864, 7.579], [7.368, 5.939, 6.509], [0.805, 6.792, 14.338], [1.273, -0.733, 16.956], [6.606, 5.765, 13.413], [0.794, 1.385, 12.567], [9.496, 8.738, 6.837], [3.752, 9.564, 6.182], [1.523, 3.654, 7.138], [5.885, 4.422, 14.132], [0.577, 2.416, 9.809], [4.333, 4.224, 10.763], [0.493, 5.216, 5.442], [7.465, 0.114, 12.887], [6.892, 3.44, 7.302], [7.728, 3.465, 16.626], [9.544, 8.254, 8.398], [1.056, 6.641, 6.067], [9.774, 6.522, 10.704], [3.066, 9.305, 11.991], [0.559, 1.271, 10.967], [3.296, 7.754, 8.046], [2.926, 1.389, 6.921], [8.011, 1.134, 7.182], [0.484, -0.49, 18.379], [3.766, 4.859, 12.158], [10.473, 7.84, 5.885], [5.292, 7.533, 6.149], [9.605, 1.288, 7.154], [10.063, 10.273, 6.772], [5.176, 0.525, 9.849], [0.107, 3.94, 6.434], [7.954, 8.522, 6.295], [10.096, 2.412, 6.045], [6.12, 9.914, 12.466], [8.684, 5.116, 18.854], [5.084, -0.812, 17.878], [1.329, 2.801, 22.147], [8.049, -0.7, 23.529], [4.382, 2.619, 19.746], [4.047, 6.306, 21.954], [2.802, -0.698, 23.539], [5.463, 1.052, 22.428], [3.293, 6.303, 15.85], [7.138, 1.935, 17.751], [9.484, -0.786, 19.766], [9.3, 2.804, 21.943], [-0.029, 1.178, 20.274], [9.298, -0.697, 21.947], [4.098, 1.056, 23.905], [5.213, 2.413, 17.824], [4.048, -0.694, 21.951], [0.216, 4.552, 22.429], [2.806, 3.103, 18.571], [6.162, 7.334, 17.352], [-0.048, 2.564, 18.048], [9.297, 6.304, 21.944], [1.328, 6.304, 22.149], [8.104, 0.217, 18.606], [9.346, 1.055, 23.903], [6.906, 8.053, 23.953], [6.906, 4.548, 23.958], [1.492, 1.462, 18.813], [5.463, 8.052, 22.431], [7.007, 3.238, 14.08], [1.677, 5.993, 18.946], [1.655, 1.053, 23.964], [1.217, 6.361, 16.177], [7.171, 9.138, 17.537], [2.395, 0.485, 17.176], [1.656, 8.053, 23.963], [0.108, 8.095, 20.333], [2.8, 6.303, 23.54], [6.578, -0.698, 22.137], [4.048, 2.81, 21.953], [1.328, -0.697, 22.15], [0.148, 4.568, 20.382], [0.215, 1.052, 22.432], [5.484, 0.956, 20.273], [-0.252, 6.335, 19.355], [4.911, 4.541, 20.31], [9.347, 8.049, 23.903], [8.052, 6.299, 23.53], [9.423, 3.155, 19.693], [6.905, 1.05, 23.952], [4.358, -0.749, 19.825], [4.163, 7.744, 17.086], [0.214, 8.052, 22.432], [3.662, 4.246, 16.688], [6.578, 2.802, 22.138], [10.133, 6.641, 17.334], [3.289, 8.129, 19.034], [4.278, 5.778, 18.153], [6.575, 6.3, 22.145], [2.8, 2.802, 23.54], [9.347, 4.55, 23.9], [8.051, 2.8, 23.528], [7.533, 2.794, 19.456], [8.34, 8.172, 19.008], [4.098, 4.553, 23.915], [4.121, 8.839, 15.378], [1.655, 4.553, 23.96], [3.371, 6.258, 19.816], [4.6, 3.991, 13.251], [5.437, 8.119, 20.382], [4.1, 8.055, 23.909], [5.461, 4.55, 22.436], [2.261, 5.189, 12.512], [9.13, 4.664, 14.788], [1.646, 4.424, 16.327], [6.884, 0.398, 16.297], [0.476, 2.836, 13.206], [8.078, 6.022, 16.515], [-0.043, 5.108, 12.333], [8.86, -0.312, 14.687], [0.46, -0.164, 15.721], [10.387, 0.229, 13.121], [4.868, 0.234, 13.173], [2.825, 7.744, 13.652], [3.005, 0.874, 19.962], [0.996, 2.376, 15.467], [4.56, 0.598, 15.813], [1.892, 8.293, 16.764], [6.696, 6.186, 19.615], [3.419, 2.608, 15.626], [8.646, 0.571, 10.784]]}, "notes_on_the_results": {"known_limit": "Where our DFT code holds a lanthanide's 4f shell in the core, it uses pslibrary's PAW files with an added f projector. That projector was set by agreement with VASP, so a repeat in VASP isn't wholly independent. "}, "run_times": ["melt and quench of 2 cells with the learned potential PET-MAD, 64 runs (163 atoms): 2,326 to 5,967 s each on 4 vCPUs (AMD EPYC, Intel Xeon).", "r²SCAN relaxation in our DFT code, 128 runs (163 atoms): 181 to 1,067 s each on 16 vCPUs (AMD EPYC, Intel Xeon).", "HSE06 single point in our DFT code, 4 runs (163 atoms): 485 to 1,467 s each on 16 vCPUs (AMD EPYC, Intel Xeon)."]}